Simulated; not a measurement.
{"title": "an adsorbed CuBr taking Br from the terrace, and leaving as CuBr₂, on Cu(100) with 1 Br on the cell's terrace", "sort": "a metal adatom's uptake of a ligand, and its desorption", "process": "chemical etching, by neutral molecules or atoms in a vacuum, with no ions, light or solvent", "equation": "*CuBr + *Br → CuBr₂(g)", "notation": "A star marks an atom or group that is bound to the metal, and (g) one molecule in the gas. The adatom is written with every ligand that touches it, whether or not that also touches the terrace.", "surface": "Cu(100), with one Cu adatom as *CuBr, and 1 further Br on the terrace in each cell (1.0 per nm²). A learned potential relaxed 204 arrangements, and DFT 3 of the lowest that have just those ligands on the adatom, a further Br near it and a whole terrace. The lowest that kept those ligands and the terrace in DFT is used, and another form may be lower.", "series": [{"series": "A metal's adatom takes a ligand from the terrace and desorbs (the element that it takes: Br; the atoms of that element that it already has: 1; its other ligands, which are O atoms: 0; the atoms of that element on the cell's terrace: 1)", "what_changes": "the metal and its face", "here": "Cu on Cu(100)"}, {"series": "A metal's adatom takes a ligand from the terrace and desorbs (the metal and its face: Cu on Cu(100); the atoms of that element that it already has: 1; its other ligands, which are O atoms: 0; the atoms of that element on the cell's terrace: 1)", "what_changes": "the element that it takes", "here": "Br"}, {"series": "A metal's adatom takes a ligand from the terrace and desorbs (the metal and its face: Cu on Cu(100); the element that it takes: Br; its other ligands, which are O atoms: 0; the atoms of that element on the cell's terrace: 1)", "what_changes": "the atoms of that element that it already has", "here": 1}, {"series": "A metal's adatom takes a ligand from the terrace and desorbs (the metal and its face: Cu on Cu(100); the element that it takes: Br; the atoms of that element that it already has: 1; its other ligands, which are O atoms: 0)", "what_changes": "the atoms of that element on the cell's terrace", "here": 1}], "method": {"slab": "The slab was cut from the bulk crystal, with 4 atomic layers. The lowest 2 are held at the bulk's places. For this record DFT relaxed all but the 32 held atoms of the slab's 67 (Cu₆₅Br₂), in a periodic cell of 10.07 by 10.07 Å at 90° (1.01 nm²) that is 20 Å high.", "dft": "Plane-wave PAW DFT, with a cutoff of 510 eV (around which the plane waves fade out), a 4×4 mesh of k-points shifted from Γ by 0.5 and 0.5 of a step, Gaussian smearing of 0.2 eV and a dipole correction. Each gas is one molecule in a box, at the same cutoff. Structures were converged on r²SCAN+rVV10's own forces, to 0.03 eV/Å unless a doubt says otherwise, by our optimiser, in which a learned potential only chooses the next point. Each energy is then a single point with a search for lower electronic states, magnetic ones included. The values in rev-vdW-DF2 and RPBE are such single points on r²SCAN+rVV10's structures, and not those methods' own minima or saddles. RPBE has no dispersion term, so can put a state that dispersion binds, as it does a large adsorbed molecule, far too high.", "search": "Paths were searched with the potential PET-MAD (PET-MAD-S 1.6, learned from r²SCAN without spin), with D3(BJ) added. From 2 choices of reacting atoms it relaxed 99 poses with the bonds half made, tried to climb from 7 of them to saddles, and drove the bonds from 10 other starts, and found 14 paths, repeats included. The choices were of these sorts: with Br pulled along the terrace; with Br pulled off the terrace. 4 of the lowest paths were then tried in DFT. The record gives the lowest, preferring those without side reactions. Each saddle has a negative curvature in DFT, and was followed down on both sides. A lower path, or another reaction altogether, may exist. Beside those counts, a second search from 23 new starts, with another learned potential, offered DFT one further path. The path leaves out a move of over 1 Å on the terrace. So a learned potential tried 111 hops, turns and uptakes, in search of a whole route, with any minima that the terrace's symmetry or an exchange of like atoms relates taken as one. DFT sized 1 route, by a few steps of relaxation at new minima, and across the proposed modes of new saddles.", "zero_point_terms": "They are harmonic, from the vibrations of 9 atoms at and around the reacting bonds, with all the others held.", "warnings": "The optimiser's points go through the program's interface for dynamics, which can warn of a trajectory's energy whenever the search jumps to an unrelated structure. A real change of electronic state at a given structure shows against its single point, and is then listed as a doubt."}, "known_errors": ["This sort of step hasn't been checked against measurements. In a related check of 14 measured bonds of H, O, Cl and I atoms to metals, r²SCAN+rVV10 overbound by a mean 12% (28% in the four with a halogen), where RPBE erred by 5%.", "In 25 such steps whose site and path were searched again, from other seeds and harder, the barrier moved by a mean 0.09 eV (16%). It fell by 0.1 to 0.2 eV in four, and rose by 0.1 to 0.5 eV in six. ", "Energies are electronic ones, extrapolated to no smearing, with no zero-point, thermal or entropy terms and no spin–orbit coupling. They hold for this slab and coverage, and the slab's size wasn't varied for this case.", "The adatom stands for one that a step edge, an ion or earlier etching has supplied, and the cost of making it isn't included. Real metals often etch through a thicker reacted layer, or as dimers and trimers, which weren't calculated."], "doubts": ["The leaving molecule has an open shell, for which semilocal DFT without spin–orbit coupling is less sure. That bears only on the energies to the gas."], "reacting_bonds": {"mechanism_searched": "The adatom binds one more Br, which may also stay bound to the terrace. The path ends at the adsorbed CuBr₂, if that has a minimum, and the desorption is then given only as an energy.", "bonds_to_form": ["Cu65–Br67"], "bonds_free_to_break_or_stay": ["Cu64–Br67", "Cu63–Br67", "Cu60–Br67", "Cu59–Br67"]}, "outcome": "One saddle was found on the path. The step's largest rise is from the surface before the step to the products apart. The barrier counts from before a move of 1.0 Å to the path's start, whose own saddle wasn't located. At the path's end the new ligand is on 2 terrace atoms.", "values": [{"quantity": "barrier", "definition": "The energy of the saddle less that of the surface before the step.", "eV": {"r²SCAN+rVV10": 0.17, "rev-vdW-DF2": 0.15, "RPBE": 0.14}, "agreement": "The slab's 2 methods with dispersion span 0.02 eV, or 12% of r²SCAN+rVV10's value.", "zero_point_term_to_add_eV": {"r²SCAN+rVV10": 0.0}}, {"quantity": "reverse barrier", "definition": "The energy of the saddle less that of the path's end.", "eV": {"r²SCAN+rVV10": 0.08, "rev-vdW-DF2": 0.06, "RPBE": 0.05}, "agreement": "The slab's 2 methods with dispersion span 0.02 eV.", "zero_point_term_to_add_eV": {"r²SCAN+rVV10": 0.0}}, {"quantity": "largest rise", "definition": "Each method's own largest rise from one state to a later one, between the reactants and the products, among the states that it calculated. In r²SCAN+rVV10 it's from the surface before the step to the products apart.", "eV": {"r²SCAN+rVV10": 4.04, "rev-vdW-DF2": 3.38, "RPBE": 2.13}, "agreement": "The slab's 2 methods with dispersion span 0.66 eV, or 16% of r²SCAN+rVV10's value.", "zero_point_term_to_add_eV": {"r²SCAN+rVV10": -0.01}}, {"quantity": "reaction energy", "definition": "The energy of the products apart less that of the surface before the step. It's negative where the step releases energy. The surface after was relaxed from this path's end, and may not be in its lowest form.", "eV": {"r²SCAN+rVV10": 4.04, "rev-vdW-DF2": 3.38, "RPBE": 2.13}, "agreement": "The slab's 2 methods with dispersion agree on the sign, and span 0.66 eV, or 16% of r²SCAN+rVV10's value. RPBE, without dispersion, has the same sign as r²SCAN+rVV10.", "zero_point_term_to_add_eV": {"r²SCAN+rVV10": -0.01}}, {"quantity": "reaction energy before anything leaves", "definition": "The energy of the path's end less that of the surface before the step. The path's end may not be the adsorbed product's lowest form.", "eV": {"r²SCAN+rVV10": 0.09, "rev-vdW-DF2": 0.09, "RPBE": 0.1}, "agreement": "The slab's 2 methods with dispersion agree on the sign, and span 0.00 eV. RPBE, without dispersion, has the same sign as r²SCAN+rVV10.", "zero_point_term_to_add_eV": {"r²SCAN+rVV10": 0.0}}, {"quantity": "desorption energy of what leaves", "definition": "The energy of the products apart less that of the path's end. It includes the surface's relaxation afterwards, and no barrier to it was searched for. The path's end may not be the adsorbed product's lowest form.", "eV": {"r²SCAN+rVV10": 3.96, "rev-vdW-DF2": 3.29, "RPBE": 2.03}, "agreement": "The slab's 2 methods with dispersion agree on the sign, and span 0.67 eV, or 17% of r²SCAN+rVV10's value. RPBE, without dispersion, has the same sign as r²SCAN+rVV10.", "zero_point_term_to_add_eV": {"r²SCAN+rVV10": -0.01}}], "rate_constants": {"about": "log₁₀ of rates in s⁻¹ over one saddle at one site, by harmonic transition-state theory. Each takes its method's energies, and r²SCAN+rVV10's quantum vibrations of the atoms that the zero-point terms cover, with those under 50 cm⁻¹ raised to that. The spread is that of the methods with dispersion. It isn't the whole error, since tunnelling, other paths, anharmonic motion and the other atoms' entropy are left out. None is given where a barrier is too low for the theory, or from a molecule that the method binds by under 3kT. They haven't been checked against measurements, and aren't rates of growth or etching.", "tables": [{"of": "From the surface before the step over the saddle. The products lie above this saddle, so the whole step can be far slower.", "rates": [{"celsius": 25, "log10_per_second": {"r²SCAN+rVV10": 9.5, "rev-vdW-DF2": 9.8, "RPBE": 10.0}, "spread_in_decades": 0.3}, {"celsius": 250, "log10_per_second": {"r²SCAN+rVV10": 10.7, "rev-vdW-DF2": 10.9, "RPBE": 11.0}, "spread_in_decades": 0.2}, {"celsius": 600, "log10_per_second": {"r²SCAN+rVV10": 11.4, "rev-vdW-DF2": 11.5, "RPBE": 11.5}, "spread_in_decades": 0.1}]}, {"of": "Backwards from the path's end over the saddle.", "rates": [{"celsius": 25, "log10_per_second": {"r²SCAN+rVV10": 10.8, "rev-vdW-DF2": 11.2, "RPBE": 11.5}, "spread_in_decades": 0.4}, {"celsius": 250, "log10_per_second": {"r²SCAN+rVV10": 11.4, "rev-vdW-DF2": 11.6, "RPBE": 11.8}, "spread_in_decades": 0.2}, {"celsius": 600, "log10_per_second": {"r²SCAN+rVV10": 11.7, "rev-vdW-DF2": 11.9, "RPBE": 12.0}, "spread_in_decades": 0.2}]}]}, "notes": ["A separate search found no form of the adsorbed product that lies more than 0.05 eV below the path's end in r²SCAN+rVV10.", "rev-vdW-DF2's values are less sure, since the program warned of the leaving gas (fractionally occupied shell)."], "states": {"about": "All of these are r²SCAN+rVV10's, unless a key names another method. An atom's number is its place in the cell, and a bonded neighbour is any atom within about 1.3 times the sum of the covalent radii, which at a saddle can be a mere contact. Energies count from the surface before the step, with any arriving gas far away. An imaginary wavenumber is from DFT's curvature along a direction that the optimiser's model gave, so its size is a lower limit. Atoms' moments are Hirshfeld's. Where a molecule has no bound empty level, its LUMO is a state of its box. A d band's centre is taken from 10 eV below the Fermi level to 5 eV above. The dipole is the whole cell's, and is positive where its positive end is on top.", "in_order": [{"state": "the surface before the step", "is": "a minimum", "energy_eV": 0.0, "lengths_Å": {"Cu65–Br67": 3.83, "Cu64–Br67": 2.62, "Cu63–Br67": 2.57, "Cu60–Br67": 2.59, "Cu59–Br67": 2.53}, "bonded_neighbours_Å": {"Cu59": "8 Cu at 2.46 to 2.59, Br67 2.53", "Cu60": "8 Cu at 2.46 to 2.59, Br67 2.59", "Cu63": "8 Cu at 2.48 to 2.59, Br67 2.57", "Cu64": "9 Cu at 2.46 to 2.58, Br67 2.62", "Cu65": "Cu49 2.36, Cu52 2.39, Cu61 2.42, Cu64 2.46, Br66 2.46", "Br67": "Cu59 2.53, Cu63 2.57, Cu60 2.59, Cu64 2.62"}, "bader_charges_e": {"Cu59": 0.11, "Cu60": 0.1, "Cu63": 0.11, "Cu64": 0.1, "Cu65": 0.16, "Br67": -0.47}, "work_function_eV": 4.71, "d_band_centres_from_the_fermi_level_eV": {"Cu59": -2.66, "Cu60": -2.63, "Cu63": -2.65, "Cu64": -2.72, "Cu65": -2.38}, "dipole_e_Å": -0.04}, {"state": "the path's start", "is": "a minimum", "energy_eV": 0.01, "lengths_Å": {"Cu65–Br67": 3.89, "Cu64–Br67": 2.64, "Cu63–Br67": 2.58, "Cu60–Br67": 2.58, "Cu59–Br67": 2.52}, "other_bonds_since_the_reactants": "Cu53–Br66 formed"}, {"state": "the saddle", "is": "a saddle", "energy_eV": 0.17, "lengths_Å": {"Cu65–Br67": 3.12, "Cu64–Br67": 2.46, "Cu63–Br67": 2.45, "Cu60–Br67": 3.3, "Cu59–Br67": 3.3}, "angles_deg": {"Cu64–Br67–Cu65": 49, "Cu63–Br67–Cu65": 102, "Cu60–Br67–Cu65": 87, "Cu59–Br67–Cu65": 125}, "imaginary_wavenumber_per_cm": 42, "bonded_neighbours_Å": {"Cu59": "8 Cu at 2.47 to 2.57", "Cu60": "8 Cu at 2.47 to 2.54", "Cu63": "Br67 2.45, 8 Cu at 2.50 to 2.61", "Cu64": "9 Cu at 2.41 to 2.61, Br67 2.46", "Cu65": "Cu49 2.36, Cu52 2.40, Cu64 2.41, Cu61 2.44, Br66 2.55", "Br67": "Cu63 2.45, Cu64 2.46"}, "bader_charges_e": {"Cu59": 0.03, "Cu60": 0.02, "Cu63": 0.14, "Cu64": 0.12, "Cu65": 0.2, "Br67": -0.49}, "work_function_eV": 4.73, "dipole_e_Å": -0.06, "other_bonds_since_the_reactants": "Cu53–Br66 formed"}, {"state": "the path's end", "is": "a minimum", "energy_eV": 0.09, "lengths_Å": {"Cu65–Br67": 2.5, "Cu64–Br67": 2.55, "Cu63–Br67": 2.62, "Cu60–Br67": 3.97, "Cu59–Br67": 4.04}, "bonded_neighbours_Å": {"Cu59": "8 Cu at 2.47 to 2.55", "Cu60": "8 Cu at 2.46 to 2.52", "Cu63": "8 Cu at 2.51 to 2.56, Br67 2.62", "Cu64": "9 Cu at 2.40 to 2.63, Br67 2.55", "Cu65": "Cu52 2.38, Cu64 2.40, Cu49 2.40, Cu61 2.48, Br67 2.50, Br66 2.62", "Br67": "Cu65 2.50, Cu64 2.55, Cu63 2.62"}, "bader_charges_e": {"Cu59": -0.01, "Cu60": -0.01, "Cu63": 0.11, "Cu64": 0.11, "Cu65": 0.25, "Br67": -0.49}, "work_function_eV": 4.73, "dipole_e_Å": -0.05, "other_bonds_since_the_reactants": "Cu49–Br66 and Cu53–Br66 formed"}, {"state": "the surface after the step", "is": "a minimum", "bonded_neighbours_Å": {"Cu59": "8 Cu at 2.49 to 2.52", "Cu60": "8 Cu at 2.49 to 2.52", "Cu63": "8 Cu at 2.49 to 2.52", "Cu64": "8 Cu at 2.49 to 2.52"}, "bader_charges_e": {"Cu59": -0.02, "Cu60": -0.02, "Cu63": -0.02, "Cu64": -0.02}, "work_function_eV": 4.66, "dipole_e_Å": 0.01}, {"state": "the leaving gas", "is": "a molecule of CuBr₂", "lengths_Å": {"Cu65–Br67": 2.17}, "bonded_neighbours_Å": {"Cu65": "Br67 2.17, Br66 2.17", "Br67": "Cu65 2.17"}, "bader_charges_e": {"Cu65": 0.71, "Br67": -0.36}, "moments_muB": {"molecule": 1.0, "Cu65": 0.43, "Br66": 0.29, "Br67": 0.29}, "homo_lumo_gap_eV": {"r²SCAN+rVV10": 0.33}}]}, "structures": {"about": "Positions in Å of the reacting groups and the atoms that hold them, with the vacuum along +z. The minima and saddles are r²SCAN+rVV10's. The slab is periodic in its plane, so two bonded atoms may be printed a cell apart.", "the path's start": "Cu49 5.05 5.13 11.27; Cu52 5.04 2.46 11.29; Cu53 7.58 5.06 11.38; Cu56 7.55 2.49 11.38; Cu59 -0.06 -0.05 11.37; Cu60 -0.01 2.54 11.37; Cu61 2.52 5.04 11.36; Cu63 2.54 -0.03 11.37; Cu64 2.54 2.55 11.41; Cu65 3.98 3.84 12.91; Br66 6.53 3.77 13.42; Br67 1.17 1.16 13.20", "the saddle": "Cu49 5.02 5.11 11.29; Cu52 5.06 2.47 11.28; Cu53 7.57 5.05 11.38; Cu56 7.57 2.48 11.38; Cu59 -0.03 -0.01 11.32; Cu60 -0.02 2.53 11.31; Cu61 2.51 5.06 11.35; Cu63 2.53 -0.05 11.41; Cu64 2.50 2.56 11.38; Cu65 3.90 3.79 12.91; Br66 6.40 3.67 13.43; Br67 2.16 1.26 13.44", "the path's end": "Cu49 5.01 5.09 11.34; Cu52 5.07 2.46 11.24; Cu53 7.58 5.06 11.38; Cu56 7.56 2.49 11.37; Cu59 -0.02 0.00 11.30; Cu60 -0.03 2.52 11.29; Cu61 2.52 5.05 11.35; Cu63 2.52 -0.01 11.41; Cu64 2.45 2.54 11.35; Cu65 3.87 3.67 12.91; Br66 6.44 3.88 13.37; Br67 3.03 1.40 13.55"}, "run_times": ["search for an adatom's site with the learned potential PET-MAD and D3(BJ), 2 runs (67 atoms): 299 to 443 s each on 16 vCPUs (AMD EPYC).", "r²SCAN+rVV10 relaxation, with the learned potential PET-MAD choosing the steps, 8 runs (64 to 67 atoms): 88 to 625 s each on 16 vCPUs (AMD EPYC, Intel Xeon).", "r²SCAN+rVV10 single point, with a search for lower electronic states, 11 runs (64 to 67 atoms): 363 to 834 s each on 16 vCPUs (AMD EPYC, Intel Xeon).", "r²SCAN+rVV10 relaxations of a molecule in the DFT code, from several shapes and spins (3 atoms): 706 s on 8 vCPUs (AMD EPYC).", "search for the step's paths with the learned potential PET-MAD and D3(BJ) (67 atoms): 443 s on 16 vCPUs (AMD EPYC).", "starts for a second search with the learned potential PET-MAD and D3(BJ) (67 atoms): 213 s on 8 vCPUs (AMD EPYC).", "searches for saddles and their ends with a learned potential, and not DFT, 6 runs (67 atoms): 6 to 94 s each on one shared H100.", "single points on a second search's paths with the learned potential PET-MAD and D3(BJ) (67 atoms): 30 s on 4 vCPUs (AMD EPYC).", "r²SCAN+rVV10 search for saddles and their ends in the DFT code, with the learned potential PET-MAD choosing the steps (67 atoms): 1,962 s on 16 vCPUs (AMD EPYC).", "r²SCAN+rVV10 relaxation of a molecule in the DFT code, with the learned potential PET-MAD choosing the steps, 2 runs (3 atoms): 73 to 113 s each on 8 vCPUs (AMD EPYC, Intel Xeon).", "r²SCAN+rVV10 single point of a molecule in the DFT code, with a search for lower electronic states, 2 runs (3 atoms): 22 to 55 s each on 8 vCPUs (AMD EPYC).", "rev-vdW-DF2 single point of a molecule in the DFT code, with a search for lower electronic states (3 atoms): 77 s on 8 vCPUs (AMD EPYC).", "RPBE single point of a molecule in the DFT code, with a search for lower electronic states (3 atoms): 26 s on 8 vCPUs (AMD EPYC).", "rev-vdW-DF2 single point, with a search for lower electronic states, 2 runs (67 atoms): 237 to 396 s each on 16 vCPUs (AMD EPYC).", "RPBE single point, with a search for lower electronic states, 2 runs (67 atoms): 239 to 243 s each on 16 vCPUs (AMD EPYC, Intel Xeon).", "rev-vdW-DF2 single points on 3 structures in the DFT code, with a search for lower electronic states (67 atoms): 625 s on 16 vCPUs (AMD EPYC).", "RPBE single points on 3 structures in the DFT code, with a search for lower electronic states (67 atoms): 932 s on 16 vCPUs (Intel Xeon).", "r²SCAN+rVV10 force constants by finite differences in the DFT code, 4 runs (64 to 67 atoms): 1,144 to 2,576 s each on 16 vCPUs (AMD EPYC).", "r²SCAN+rVV10 force constants by finite differences in the DFT code (3 atoms): 158 s on 8 vCPUs (AMD EPYC).", "relaxations with a learned potential, and not DFT (67 atoms): 1 s on one shared H100.", "r²SCAN+rVV10 rough relaxation of a proposed saddle across its mode in the DFT code, with the learned potential PET-MAD choosing the steps (67 atoms): 91 s on 16 vCPUs (AMD EPYC)."]}